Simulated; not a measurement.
{"formula": "Cs4Cd3F10", "space_group": "I4/mmm", "property": "relaxed structure and formation energy", "method": {"name": "r²SCAN", "program": "dft", "known_error": "On oxides and halides in our tests, it missed measured formation enthalpies by 0.07 eV per atom and volumes by 1% on average. Its competing phases and elements may have used any of our builds. Put on one zero, their energies agreed within 0.13 meV per atom in nine of ten, but about one magnetic run in fifty ended in another state."}, "notes": ["A learned potential took the relaxation's first steps, and DFT finished it. No distortion of lower symmetry was looked for, except any that an order of spins or orbitals brings, so the crystal may be unstable against one.", "The hull is built from a list of measured and predicted phases of these elements, in the same method. Most of those were relaxed by a learned potential and then loosely by DFT, which in a few left the potential's cell as it was.", "A label such as Cs1 counts that element's sites, in the structure's order.", "The formation energy is relative to bcc Cs, hcp Cd and F₂ molecules.", "Our list of phases has no other structure of this formula, so none was compared.", "The gap of a halide in r²SCAN is typically 25 to 35% too narrow, by our tests."], "structure": {"cell": {"a": 4.48, "c": 32.597}, "sites": [["Cs", "4e", 0, 0, 0.2967], ["Cs", "4e", 0, 0, 0.4317], ["Cd", "2a", 0, 0, 0], ["Cd", "4e", 0, 0, 0.1375], ["F", "4c", 0, 0.5, 0], ["F", "4e", 0, 0, 0.0686], ["F", "4e", 0, 0, 0.2052], ["F", "8g", 0, 0.5, 0.137]], "relaxed_in": "r²SCAN", "before_relaxation": {"source": "a calculated one from the Alexandria database", "space_group": "I4/mmm", "cell": {"a": 4.566, "c": 33.077}, "sites": [["Cs", "4e", 0, 0, 0.2967], ["Cs", "4e", 0, 0, 0.4315], ["Cd", "2a", 0, 0, 0], ["Cd", "4e", 0, 0, 0.1379], ["F", "4c", 0, 0.5, 0], ["F", "4e", 0, 0, 0.0688], ["F", "4e", 0, 0, 0.2058], ["F", "8g", 0, 0.5, 0.1374]]}}, "values": {"formation_energy_eV_per_atom": -2.752, "energy_above_hull_meV_per_atom": 0, "cohesive_energy_eV_per_atom": 3.62, "band_gap_eV": 4.37, "gap_is_direct": false, "least_direct_gap_eV": 5.23, "density_g_per_cm3": 5.37, "volume_Å3_per_atom": 19.24, "magnetic_order": "none", "dimensions_of_bonding": 3, "is_polar": false, "nearest_neighbours_Å": {"Cd–F": 2.21, "Cs–F": 2.98}, "neighbours": {"Cs1": "9 F (1 at 2.98, 4 at 3.11 and 4 at 3.17 Å)", "Cs2": "12 F (4 at 3.16 and 8 at 3.17 Å) [CsF₁₂ cuboctahedron]", "Cd1 and Cd2": "6 F at 2.21 to 2.24 Å [CdF₆ octahedron]", "F1, F2 and F4": "2 Cd at 2.24 Å (179 to 180° apart) and 4 Cs at 3.11 to 3.17 Å", "F3": "1 Cd at 2.21 Å and 5 Cs (1 at 2.98 and 4 at 3.17 Å)"}, "shortest_distances_of_other_pairs_Å": {"Cs–Cd": 3.83}, "lowest_mixture_of_other_formulas": [{"formula": "Cs3Cd2F7", "space_group": "I4/mmm", "share_of_atoms": 0.706, "formation_energy_eV_per_atom": -2.761, "structure_is_from": "OQMD"}, {"formula": "CsCdF3", "space_group": "Pm-3m", "share_of_atoms": 0.294, "formation_energy_eV_per_atom": -2.729, "structure_is_from": "the Materials Project"}], "energy_above_that_mixture_meV_per_atom": 0}, "notes_on_the_results": {"notes": ["Through its 6 F, Cd1 shares corners with 6 Cd (Cd–F–Cd 180°). Through its 6 F, Cd2 shares corners with 5 Cd (Cd–F–Cd 179 to 180°). That count leaves out Cs.", "The relaxed crystal is itself among the listed phases, one from Alexandria.", "No moments survive from a start with parallel spins.", "The band gap is indirect, from the zone-boundary point k = (0.5, 0.5, 0.5) to Γ. The least direct gap lies at Γ. Here k is in the reciprocal axes of the conventional cell."]}, "run_times": {"relaxation_and_ground_state": ["The learned potential PET-MAD, first guess at the structure, which DFT may not use (17 atoms): 12 s on 4 vCPUs (Intel Xeon).", "r²SCAN single point, 2 runs (17 atoms): 12 s (25 k-points, spin-polarised) and 13 s (144 k-points) on 4 vCPUs (AMD EPYC).", "r²SCAN relaxation (17 atoms, 25 k-points, 4 steps): 11 s on 4 vCPUs (Intel Xeon).", "r²SCAN single point with band energies (17 atoms, 25 k-points, bands at 49 k-points): 10 s on 16 vCPUs (AMD EPYC).", "r²SCAN single point with band energies, 3 runs (17 atoms, 25 k-points): from 9 s (bands at 9 k-points) to 16 s (bands at 29 k-points) on 4 vCPUs, summing to 39 s.", "Together these used 8.5 vCPU-minutes."]}}